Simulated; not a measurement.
{"step": "Rh(hfac)(CO)2* + O* → Rh(hfac)(CO)* + CO2*", "covered_by": "O*, 12 in the cell, or 7.6 a nm²", "abbreviations": {"hfac": "hexafluoroacetylacetonate, C5HO2F6"}, "face": "Rh(111)", "about": "Part of a network of reactions for the thermal atomic layer deposition of Rh on itself. The slab was cut from the crystal at rev-vdW-DF2's lattice (a = 3.811 Å), and is 6.6 Å thick, with its lowest 50% of atoms held. In rev-vdW-DF2's tests of this slab with Cl, CO and an adatom, a finer k-mesh than the energies' moved an energy of adsorption by up to 0.01 eV (0.6%), a wider cell (where the site was the same) by 0.04 eV (2.1%), and more held layers by 0.06 eV (3.0%), where the percentages are of those energies' mean size. The clean slab has no moment in rev-vdW-DF2, but r²SCAN+rVV10 has a magnetic state that is 3 meV an atom lower, which isn't used.", "method": "Plane-wave PAW DFT in our DFT code. rev-vdW-DF2 made the structures and vibrations, from starts that learned potentials proposed, and r²SCAN+rVV10, optB88-vdW and RPBE are single points on those structures. optB88-vdW is close kin to rev-vdW-DF2, so their agreement shows little. RPBE has no dispersion, so it binds large fragments too weakly, to the slab and to each other. A star marks what is adsorbed. Energies are electronic, with no zero-point energy unless they say so. PET-MAD ran with D3 dispersion. The slab is Rh100, with its lowest 50 atoms held, in a cell of 1.57 nm² by 25 Å, with a dipole correction. Its k-mesh is 2×2 shifted for structures and 3×3 for energies, which are extrapolated from a Gaussian smearing of 0.2 eV. Each energy had a search for lower electronic states. rev-vdW-DF2's also tested for a magnet, and the other methods have spin only where it found one. In a bond or a structure the slab's atoms are marked (s) and the layer's (l), and z is from the slab's highest atom under the layer alone. Atoms count as bonded within 1.22 times the sum of their covalent radii plus 0.1 Å, and hollows of different stacking aren't told apart. Wavenumbers are with the slab held still, so by the reduced mass the stretch of a bond to one of its atoms is too low, by up to about half where that atom is much the lighter. The layer is held still too, so the stretch of a heavy atom's bond to one of its light atoms can be several times too low. The layer's copies are spectators, and whatever the equation names is added to them. Every structure has that same count, which stay whole on the slab but are arranged anew, and its energy is taken against the layer alone, as its own search arranged it, which needn't be the lowest way. What is added can squeeze the spectators into the rest of a small cell, which can cost more than on a wide face at this coverage. Only a metal atom that is added, bare or in a complex, may bond to spectators, and not if one of its ligands is their like. Any other bond to one counts as another species, and so as another step. Whether such a layer would form, or last at a process's temperature, isn't tested here. Each reactant and product is at its lowest found, in a cell of its own with the whole layer. But Rh(hfac)(CO)2* was sought by landing the free molecule, so a lower form may lie behind a barrier. A path may pass through such a form, and the values still count from the given one.", "the_layer_alone_in_rev-vdW-DF2": {"copies_by_their_bonds": {"O to 3 Rh": 12}}, "search": "The learned potential PET-MAD began 36 scans and 80 guesses with the bonds half made, tried tops in 144 further arrangements of the spectators, and refined the lowest. DFT tried 2 of its lowest paths, and a lower one may exist. Moves between sites, of the spectators too, are taken to be faster than the step.", "known_errors": ["Against 15 barriers of small molecules on Ru, Rh, Ir and NiAl, derived from measurements (three are those of functionals that match molecular beams, one of them RPBE), the mean absolute error was 0.41 eV (46% of the mean size) in rev-vdW-DF2, 0.50 (55%) in r²SCAN+rVV10, 0.35 (39%) in optB88-vdW and 0.16 (18%) in RPBE. On average rev-vdW-DF2 put the 7 from the gas 0.56 eV (77%) too low, the 5 splittings on the surface 0.29 eV (31%) too low and the 3 recombinations 0.28 eV (22%) too high. In rev-vdW-DF2, 29 differences between them of over 0.2 eV (0.87 on average) were 58% off, and 86% had the right sign. So rev-vdW-DF2 missed our pass mark (0.2 eV and 25%, with differences under 50% off and 85% right in sign). RPBE met it. Trends between faces are barely tested. No measured case had a halogen, a precursor or a large ligand, or was on Mo or a silicide.", "In all 26 whole reactions that were checked against tabulated enthalpies (of metal halides, carbonyls and RuO₄), all four methods put the way from the gaseous precursor to the film too far uphill, by a mean 1.6 to 1.9 eV a molecule (47% to 57% of the mean size). Their spread doesn't show this error, and how it's shared among the steps is unknown.", "That check is of clean faces. Among spectators only two values were checked, water's binding among O on Ru and CO's barrier to burning among O on Rh (with 0.44 of a layer, against the measured 0.5), and the mean absolute error was 0.18 eV (20% of the mean size) in rev-vdW-DF2, 0.33 (37%) in r²SCAN+rVV10, 0.18 (21%) in optB88-vdW and 0.27 (30%) in RPBE. These are too few for a pass.", "A lower arrangement may exist. A fragment that is no step's reactant has seldom had such a start.", "Of 161 random states and tops on covered faces, a search twice as long from another seed found one lower by over 0.1 eV for 29 (18%), by 1.12 eV at most, and only a higher one for 25. It found one for 1 of the 2 that had none.", "In 14 random cases with no spin in the narrower cells, VASP's r²SCAN+rVV10 gave the saddles' heights over their two ends within 0.008 eV of this program's on average (1.0% of their mean size), and 0.04 eV at worst."], "outcome": "The top is a saddle that was converged on DFT's forces, with a negative curvature along its mode. DFT relaxations from its two sides gave the structures before and after it. Those could stop at 0.05 eV/Å, so either may be a shelf and no true minimum. It's the highest point of a path of several stages, not all of which DFT followed.", "top_above_the_reactants_eV": {"covered": {"rev-vdW-DF2": 1.3, "r²SCAN+rVV10": 1.46, "optB88-vdW": 1.32, "RPBE": 1.42, "range": "0.16 eV, 12% of their mean size (0.16 eV without RPBE)"}, "clean": {"rev-vdW-DF2": 1.37, "r²SCAN+rVV10": 1.46, "optB88-vdW": 1.36, "RPBE": 1.43}}, "rates": {"about": "By transition-state theory, at kT/h over the highest in free energy of the top and the two sides, with no tunnelling, diffusion or count of equivalent paths. Where two fragments meet, a constant is per site, and is to be multiplied by both coverages. The adsorbate's atoms vibrate harmonically on a rigid slab, with imaginary modes and those under 50 cm⁻¹ raised to that, which understates the entropy of what is loosely bound. They leave out the layer's own vibrations and the entropy of its arrangements. The products apart have no energy here, so no rise to them is counted.", "°C": [200, 300, 400], "forward": {"rev-vdW-DF2_zero_point_change_to_the_top_eV": -0.04, "rev-vdW-DF2_prefactor_over_the_top_at_300_°C_per_s": "6.0e+12", "log10_rate_constant_per_s": {"rev-vdW-DF2": [-0.7, 1.7, 3.4], "r²SCAN+rVV10": [-2.4, 0.3, 2.2], "optB88-vdW": [-0.9, 1.5, 3.2], "RPBE": [-2.0, 0.6, 2.5], "range": [1.7, 1.4, 1.2], "range_without_RPBE": [1.7, 1.4, 1.2]}}}, "in_rev-vdW-DF2": {"apart": {"Rh(hfac)(CO)2*": "Rh to 3 Rh; C to 1 Rh (×2)", "O*": "O to 3 Rh"}, "along_the_path": {"before": {"eV_against_the_top_on_the_structures_mesh": -1.09, "parting_Rh1–C2_Å": 2.04, "forming_C2–O20_Å": 2.95, "bonded": "Rh to 3 Rh; C to 1 Rh (×2); O to 3 Rh"}, "top": {"eV_against_the_top_on_the_structures_mesh": 0.0, "parting_Rh1–C2_Å": 2.15, "forming_C2–O20_Å": 1.83, "bonded": "Rh to 3 Rh; C to 1 Rh (×2); O to 2 Rh"}, "after": {"eV_against_the_top_on_the_structures_mesh": -0.34, "parting_Rh1–C2_Å": 2.77, "forming_C2–O20_Å": 1.34, "bonded": "Rh to 3 Rh; C to 1 Rh (×2); O to 2 Rh"}}, "at_the_top": {"bonds_to_the_slab_Å": {"Rh1–Rh(s)": [2.63, 2.69, 2.69], "C2–Rh(s)": [2.12], "C4–Rh(s)": [1.99], "O20–Rh(s)": [2.01, 2.02]}, "own_bonds_Å": {"Rh1–C2": 2.15, "C2–O3": 1.18, "Rh1–C4": 2.01, "C4–O5": 1.17, "Rh1–O6": 2.04, "O6–C7": 1.27, "C7–C8": 1.4, "C8–C10": 1.4, "Rh1–O11": 2.05, "C10–O11": 1.27, "C10–C12": 1.55, "C12–F13": 1.33, "C12–F14": 1.35, "C12–F15": 1.36, "C7–C16": 1.55, "C16–F17": 1.35, "C16–F18": 1.36, "C16–F19": 1.33}, "bader_charge_e": -0.67, "bader_charges_e": {"Rh1": 0.69, "C2": 0.99, "O3": -1.05, "C4": 0.89, "O5": -1.04, "O6": -1.03, "C7": 0.81, "C8": 0.0, "C10": 0.8, "O11": -1.03, "C12": 1.8, "F13": -0.62, "F14": -0.62, "F15": -0.61, "C16": 1.8, "F17": -0.62, "F18": -0.61, "F19": -0.62, "O20": -0.69}, "work_function_eV": {"the_layer_alone": 6.37, "with_it": 6.35}, "wavenumbers_cm-1": "344i 24 37 42 55 56 69 78 82 90 97 128 134 137 169 177 198 221 231 236 250 260 297 307 317 345 379 391 400 407 441 476 489 496 500 512 575 578 583 661 689 720 742 798 806 931 1074 1081 1089 1117 1156 1157 1202 1276 1423 1515 1565 1802 1875 3127", "to_the_nearest_spectators_Å": ["O20–O(l) 2.89", "C7–O(l) 2.91", "C10–O(l) 2.97"], "structure_Å": "Rh1 0.00 0.00 2.09; C2 -0.49 2.09 1.94; O3 -0.10 2.80 2.80; C4 -1.89 -0.69 1.97; O5 -2.67 -0.94 2.81; O6 1.69 0.72 2.99; C7 2.57 0.01 3.57; C8 2.54 -1.37 3.83; H9 3.40 -1.82 4.32; C10 1.40 -2.14 3.60; O11 0.31 -1.79 3.04; C12 1.41 -3.58 4.18; F13 0.33 -4.27 3.82; F14 2.51 -4.24 3.77; F15 1.45 -3.51 5.53; C16 3.76 0.81 4.15; F17 4.93 0.20 3.87; F18 3.63 0.85 5.50; F19 3.80 2.06 3.69; O20 -2.12 2.75 1.44; Rh(s) -1.55 -0.74 0.02; Rh(s) -0.17 1.57 -0.08; Rh(s) 1.10 -0.72 -0.19; Rh(s) -2.88 1.63 -0.05; Rh(s) -1.57 3.82 -0.17; O(l) -4.33 0.92 1.13; O(l) 3.90 0.81 1.11; O(l) 1.22 -3.78 1.14"}}, "notes": ["Some of the clean face's values are from a cell of another width."], "doubts": ["Some of these results are doubtful; see the notes after them."], "notes_on_the_results": {"doubts": ["Past the top the new bond has formed, but the products are still joined. DFT didn't follow the rest of the way, so the barrier may be too low.", "On the clean face, past the top the new bond has formed, but the products are still joined. DFT didn't follow the rest of the way, so the barrier may be too low."]}, "run_times": ["a search for a fragment's layers with the learned potential PET-MAD (133 atoms): 1,316 s on 16 vCPUs (AMD EPYC).", "anneals by molecular dynamics, and relaxations with a learned potential, and not DFT (112 atoms): 91 s on one shared H100.", "relaxations with a learned potential, and not DFT (112 atoms): 1 s on one shared H100.", "rev-vdW-DF2 relaxation of a slab in our DFT code, 5 runs (112 atoms): 83 to 113 s each on 16 vCPUs (AMD EPYC).", "rev-vdW-DF2 single point on a slab in our DFT code, with a search for lower electronic states, 3 runs (112 atoms): 50 to 795 s each on 16 vCPUs (AMD EPYC).", "a search for a fragment's poses with the learned potential PET-MAD (119 atoms): 3,265 s on 16 vCPUs (Intel Xeon).", "a search for a step's saddles with the learned potential PET-MAD, 2 runs (120 to 132 atoms): 2,353 to 7,790 s each on 16 vCPUs (AMD EPYC, Intel Xeon).", "a search for a fragment's poses among spectators with the learned potential PET-MAD (131 atoms): 2,274 s on 16 vCPUs (Intel Xeon).", "rev-vdW-DF2 search for a saddle and its ends in our DFT code, with the learned potential PET-MAD choosing the steps (132 atoms): 2,410 s on 16 vCPUs (Intel Xeon).", "r²SCAN+rVV10 single point on a slab in our DFT code, with a search for lower electronic states, 2 runs (112 to 132 atoms): 305 to 542 s each on 16 vCPUs (AMD EPYC).", "optB88-vdW single point on a slab in our DFT code, with a search for lower electronic states, 2 runs (112 to 132 atoms): 109 to 207 s each on 16 vCPUs (AMD EPYC, Intel Xeon).", "RPBE single point on a slab in our DFT code, with a search for lower electronic states, 2 runs (112 to 132 atoms): 99 to 156 s each on 16 vCPUs (AMD EPYC).", "a run of our DFT code that needed more memory (132 atoms): 1,080 s on 16 vCPUs (AMD EPYC).", "rev-vdW-DF2 single point on a slab in our DFT code, with a search for lower electronic states (132 atoms): 455 s on 32 vCPUs (AMD EPYC).", "rev-vdW-DF2 force constants of an adsorbate by finite differences in our DFT code, 4 runs (132 atoms): 1,098 to 1,387 s each on 16 vCPUs (AMD EPYC)."]}